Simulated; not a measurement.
{"formula": "CsAg2MoCl8", "space_group": "P-1", "property": "plasma frequency and Fermi velocity", "method": {"name": "r²SCAN+U+rVV10 (U = 2.7 eV on Mo)", "program": "The DFT code and BoltzTraP2 26.3.1", "known_error": "In our tests on 28 metals, its plasma frequencies missed the measured ones by 13% in the median and were mostly too high, most of all in the magnets Fe and FeSn, at 1.7 and 2.6 times the measured."}, "notes": ["BoltzTraP2 interpolated the bands from 946 irreducible k-points. The sums over the Fermi surface are at 300 K, without spin–orbit coupling. The plasma frequency is Drude's, unscreened. All electrons are taken to have one mean free path λ, which isn't calculated. Correlations that make electrons heavier are left out.", "These figures depend on the U, and this method can leave a real Mott insulator metallic.", "These are the figures of the magnetic order that is given, and can change much with that order.", "The remaining notes are on the crystal's structure and ground state.", "r²SCAN+U+rVV10 can choose the wrong magnetic order, or give one to a crystal that really has none."], "caution": "Some of these results are doubtful; see the notes after them.", "values": {"plasma_frequency_eV": 0.8, "rms_fermi_velocity_1e5_m_per_s": 1.77, "resistivity_times_mean_free_path_1e-16_ohm_m2": 150, "lowest_plasma_frequency_eV": 0.3, "highest_plasma_frequency_eV": 1.21, "resistivity_times_mean_free_path_along_best_axis_1e-16_ohm_m2": 69.6, "resistivity_times_mean_free_path_along_worst_axis_1e-16_ohm_m2": 608, "spin_polarisation_of_current_percent": 100}, "structure": {"cell": {"a": 6.508, "b": 6.391, "c": 7.796, "alpha": 79.31, "beta": 85.18, "gamma": 88.53}, "sites": [["Cs", "1a", 0, 0, 0], ["Ag", "2i", 0.5033, 0.4841, 0.7664], ["Mo", "1g", 0, 0.5, 0.5], ["Cl", "2i", 0.0324, 0.5548, 0.789], ["Cl", "2i", 0.1874, 0.8144, 0.3899], ["Cl", "2i", 0.3239, 0.2951, 0.5212], ["Cl", "2i", 0.4816, 0.2272, 0.0521]], "relaxed_in": "r²SCAN+U+rVV10 (U = 2.7 eV on Mo)", "starting_structure": "a calculated one from the Alexandria database"}, "ground_state": {"method": "r²SCAN+U+rVV10", "program": "dft", "energy_above_hull_meV_per_atom": 56, "magnetic_order": "ferromagnetic", "kind_of_order_is_decided_in_this_method": false}, "notes_on_the_results": {"notes": ["The plasma frequency is 1.21 eV at 14° from [011], 0.59 at 3° from [01−1] and 0.30 at 2° from the normal to the bc plane, with a root mean square of 0.80.", "The resistivity times λ is 69.6 × 10⁻¹⁶ Ω m² at 9° from [011], 249 at 3° from [01−1] and 608 at 2° from the normal to the bc plane, with a harmonic mean of 150.", "The mean plasma frequency is 0.80 eV for the majority spin and 0.03 eV for the minority spin, which add in squares. In these sums the two spins have 0.20 and 0.00 states per eV and atom. With one relaxation time, the current's spin polarisation is 100%, in favour of the majority spin.", "In this method it has few carriers, whose number rests on a slight overlap of the bands, so these figures are only rough.", "The remaining notes are on the crystal's structure and ground state.", "The crystal's relaxation moved far from the starting structure.", "The magnetic order is undecided, since the lowest states are too close to rank with confidence.", "The crystal comes out as a metal with its U, which suits insulators: a U favours moments, and an order of charges or orbitals that would open a gap can be missed."]}, "run_times": {"this_property": ["r²SCAN+U+rVV10 single point with band energies, 6 runs (12 atoms, 280 k-points, spin-polarised): from 69 s (bands at 320 k-points) to 96 s (bands at 473 k-points) on 16 vCPUs (Intel Xeon), summing to 8.3 min.", "BoltzTraP2, band interpolation and Boltzmann transport, 3 runs (12 atoms, 5 bands): from 3 s (122 irreducible k-points) to 5 s (946 irreducible k-points) on 4 vCPUs (AMD EPYC), summing to 11 s.", "Together these used 2.2 vCPU-hours."]}}